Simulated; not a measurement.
{"formula": "As2TeSe2", "space_group": "C2/m", "property": "electronic permittivity and Born charges", "method": {"name": "HSE06 perturbation theory, with the ions held, on the structure from r²SCAN+rVV10", "program": "dft", "known_error": "In our tests of HSE06 on 19 crystals without moments, the electronic permittivity was typically 2% from the measured one, and at worst 35% too low."}, "notes": ["The structure's stability wasn't tested in HSE06.", "The values leave out spin–orbit coupling.", "The remaining notes are on the crystal's structure and ground state.", "Without spin–orbit coupling, a narrow gap in r²SCAN+rVV10 of a compound of Sb, Te, Hg or Tl can be too wide as well as too narrow."], "caution": "Some of these results are doubtful; see the notes after them.", "values": {"electronic_permittivity": null, "refractive_index": null, "principal_refractive_indices": null, "birefringence": null, "reflectance_below_the_gap": null, "electronic_polarisability_Å3_per_formula_unit": null, "electronic_permittivity_tensor": null, "born_charges_e": null}, "structure": {"cell": {"a": 14.326, "b": 3.842, "c": 9.509, "beta": 94.85}, "sites": [["As", "4i", 0.1178, 0, 0.4333], ["As", "4i", 0.2952, 0, 0.8632], ["Te", "4i", 0.4737, 0, 0.7212], ["Se", "4i", 0.1373, 0, 0.9653], ["Se", "4i", 0.2662, 0, 0.3298]], "relaxed_in": "r²SCAN+rVV10", "starting_structure": "a calculated one, made by putting other elements into a structure from the Materials Project or the Crystallography Open Database and relaxing it with the learned potential PET-OMat"}, "ground_state": {"method": "r²SCAN+rVV10", "program": "dft", "energy_above_hull_meV_per_atom": 2, "magnetic_order": "none"}, "notes_on_the_results": {"notes": ["The numbers that follow are only as calculated, and are too unsure to count as results. The response to a field didn't converge with the k-points of our usual mesh, and no finer one was run.", "Electronic permittivity ε∞, with the ions held: 17.81 along b, and from 10.40 to 15.01 in the plane of a and c, with a mean of 14.40. Well below the gap and above the vibrations, the mean gives a refractive index of 3.795, and the birefringence is 0.996.", "Born charges in e, as means over directions: As1 +2.27 (principal values +1.46, +2.31 and +3.05), As2 +5.45 (principal values +1.87, +6.18 and +8.31), Te −1.37 (principal values −2.55, −1.29 and −0.27), Se1 −3.18 (principal values −4.54, −3.40 and −1.59), Se2 −3.17 (principal values −4.79, −3.76 and −0.97).", "Where the gap without exact exchange is narrow or closed, as it is here, HSE06's electronic permittivity can be far off."]}, "run_times": {"this_property": ["HSE06 single point (10 atoms, 36 k-points): 85 s on 16 vCPUs (Intel Xeon).", "HSE06 DFPT permittivity and Born charges with their ground state (10 atoms, 36 k-points): 12 min on 16 vCPUs (AMD EPYC).", "Together these used 3.5 vCPU-hours."]}}